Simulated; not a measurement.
{"formula": "KFeP2S7", "space_group": "C2", "property": "effective masses", "method": {"name": "r²SCAN without spin–orbit coupling or phonons, as the bare bands' conductivity masses, averaged over each edge's carriers at 300 K", "program": "The DFT code and BoltzTraP2 26.3.1"}, "notes": ["A carrier's mass is the harmonic mean over directions.", "The distance to the next band is the least at one k-point, among the states within 0.1 eV of the edge.", "The moments are held in their order, which a real crystal may have lost at 300 K. Another order, even of nearly the same energy, can halve or double a heavy mass.", "Values are capped at 50 mₑ. A heavier mass is only rough, and the interpolation's noise can make it far too light.", "The remaining notes are on the crystal's structure and ground state.", "r²SCAN can choose the wrong magnetic order, or give one to a crystal that really has none."], "caution": "Some of these results are doubtful; see the notes after them.", "values": {"electron_mass_mₑ": 5.4, "electron_masses_by_direction_mₑ": {"at 2° from a": 2.1, "along b": 16, "at 2° from the normal to the ab plane": "over 50"}, "electron_density_of_states_mass_mₑ": 6.9, "effective_density_of_conduction_states_at_300_K_per_cm3": 4.6e+20, "distance_to_the_next_conduction_band_of_its_spin_eV": 0.13, "hole_mass_mₑ": 3.9, "hole_masses_by_direction_mₑ": {"at 12° from a": 2.6, "at 12° from the normal to the ab plane": 5.0, "along b": 5.7}, "hole_density_of_states_mass_mₑ": 3.7, "effective_density_of_valence_states_at_300_K_per_cm3": 1.8e+20, "distance_to_the_next_valence_band_of_its_spin_eV": 0.09}, "structure": {"cell": {"a": 8.608, "b": 9.766, "c": 6.411, "beta": 97.9}, "sites": [["K", "2a", 0, 0, 0], ["Fe", "2b", 0, 0.6014, 0.5], ["P", "4c", 0.201, 0.2537, 0.5788], ["S", "2b", 0, 0.124, 0.5], ["S", "4c", 0.145, 0.4241, 0.7282], ["S", "4c", 0.1615, 0.6299, 0.2198], ["S", "4c", 0.1896, 0.7725, 0.6779]], "relaxed_in": "r²SCAN", "starting_structure": "a calculated one from the Alexandria database"}, "ground_state": {"method": "r²SCAN", "program": "dft", "energy_above_hull_meV_per_atom": 0, "magnetic_order": "antiferromagnetic"}, "notes_on_the_results": {"notes": ["Electrons: 2.08 mₑ at 2° from a, 16.0 along b and 65 at 2° from the normal to the ab plane, with a harmonic mean of 5.36. Their density-of-states mass, with all bands and valleys, is 6.92 mₑ. At the edge's own wavevector, the next band of its spin lies 0.25 eV higher. Among the states within 0.1 eV of the edge, that vertical distance falls to about 0.13 eV.", "The gap of these bands, 0.82 eV, is well under HSE06's, 2.12, but HSE06 can overstate the gaps of such compounds, so either may be the nearer.", "The magnetic cell is twice as large as the crystal's primitive cell. That folds the bands, so the next band can be the same one, brought from another wavevector.", "The remaining notes are on the crystal's structure and ground state.", "Without a U, the gap in r²SCAN of a compound with moments on an open d shell can be several times too narrow."], "on_the_method": {"known_error": "We have no test on magnets or on bands as narrow as its electrons' and holes', whose masses depend strongly on the functional, and whose real carriers often hop as small polarons."}}, "run_times": {"this_property": ["r²SCAN single point with band energies, 6 runs (22 atoms, 75 k-points, spin-polarised): from 23 s (bands at 32 k-points) to 5.8 min (bands at 320 k-points) on 16 vCPUs, summing to 14 min.", "BoltzTraP2, band interpolation and Boltzmann transport (22 atoms, 12 bands, 270 irreducible k-points): 6 s on 4 vCPUs (AMD EPYC).", "Together these used 3.9 vCPU-hours."]}}